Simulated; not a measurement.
{"title": "On CoCl₂(10-14) with one added CoCl₂ unit, Al(CH₃)₃ hands one CH₃ to one Co atom, and leaves with one of the surface's halogen atoms", "sort": "barrier of a ligand exchange", "process": "A model of a step in thermal atomic layer etching. Materials and reagents are varied systematically, so this pair needn't be a known or workable etch.", "equation": "Cl* + Al(CH₃)₃ → CH₃* + AlCl(CH₃)₂", "notation": "A star marks what is bound to the surface. Each gas is the one written molecule, though some would condense or form dimers, as those of Al and Ga do strongly.", "surface": "CoCl₂(10-14) with one added CoCl₂ unit. The reacting atom is the added Co. It starts with 4 Cl as neighbours, of which 1 Cl is terminal. Only paths that hand the ligand to that atom were searched. A deeper search found a form 0.15 eV lower in r²SCAN+rVV10, from which no path was sought.", "series": [{"series": "On chlorides, heavier halides and chlorinated surfaces, Al(CH₃)₃ hands one CH₃ to a metal atom, and leaves with one of the surface's halogen atoms", "what_changes": "the surface", "here": "CoCl₂(10-14) with one added CoCl₂ unit"}, {"series": "On CoCl₂(10-14) with one added CoCl₂ unit, a reagent hands one CH₃ to one Co atom, and leaves with one of the surface's halogen atoms", "what_changes": "the reagent", "here": "Al(CH₃)₃"}], "method": {"slab": "The slab was cut from the crystal, at r²SCAN+rVV10's lattice, as a stoichiometric and nonpolar one whose ending the learned potential PET-MAD chose. Both its sides were relaxed in r²SCAN+rVV10 before its lowest atoms were held. One formula unit was then put on top, in the lowest place that the potential found, as a model of a rough surface. Its ions start in high spin, all parallel. The searches for lower electronic states keep that order, and no Hubbard U is used. For this record DFT relaxed all but the 18 held atoms of the slab's 75 (Co₂₅Cl₅₀), in a periodic cell of 12.70 by 12.70 Å at 67° (1.49 nm²) that is 27.5 Å high.", "dft": "Plane-wave PAW DFT, with a cutoff of 510 eV (around which the plane waves fade out), the Γ point alone, Gaussian smearing of 0.02 eV and a dipole correction. Each gas is one molecule in a box, at the same cutoff. Structures were converged on r²SCAN+rVV10's own forces, to 0.03 eV/Å unless a doubt says otherwise, by our optimiser, in which a learned potential only chooses the next point. Each energy is then a single point with a search for lower electronic states, magnetic ones included. The values in HSE06-D3(BJ), rev-vdW-DF2 and RPBE are such single points on r²SCAN+rVV10's structures, and not those methods' own minima or saddles. RPBE has no dispersion term, so can put a state that dispersion binds, as it does a large adsorbed molecule, far too high.", "search": "Paths were searched with the potential PET-MAD (PET-MAD-S 1.6, learned from r²SCAN without spin), with D3(BJ) added. From 45 choices of reacting atoms it relaxed 211 poses with the bonds half made, tried to climb from 37 of them to saddles, and drove the bonds from 20 other starts, and found 26 paths, repeats included. The choices were of these sorts: Al goes to a terminal Cl of the same Co atom; Al goes to a bridging Cl of the same Co atom; Al goes to a bridging Cl that isn't bonded to that Co atom. 7 of the lowest paths were then tried in DFT. The record gives one that runs downhill from the gas if there is one, and otherwise the lowest, preferring those without side reactions. Each saddle has a negative curvature in DFT, and was followed down on both sides. A lower path, or another reaction altogether, may exist. Any barrier between the gas and the path's start wasn't searched for in DFT. Where a path's products lie above its saddle, it was ranked mostly by their energy in the potential. That potential was shown Mg in place of Co, and Zn for the reacting atom. The potential also searched for deeper bound states, from about 30 starts in which the ligand had already passed. In r²SCAN+rVV10, none had a rise to the products over 0.1 eV above the path's largest.", "zero_point_terms": "They are harmonic, from the vibrations of 18 atoms at and around the reacting bonds, with all the others held.", "warnings": "The optimiser's points go through the program's interface for dynamics, which can warn of a trajectory's energy whenever the search jumps to an unrelated structure. A real change of electronic state at a given structure shows against its single point, and is then listed as a doubt."}, "known_errors": ["This sort missed our check against the temperatures at which chlorosilanes begin to exchange Cl for F on fluoride powders, which tests only an order. Over 14 cases, the path's highest point over the free reagent in r²SCAN+rVV10 put 16 of 22 like pairs (73%) in the measured order, where the mark was 75% and chance gives 50%. No other reagent or sort of surface was tested. Si(CH₃)₄, which doesn't react, lay above SiCl₄ on 5 of the 5 fluorides that have both values, where the mark was 5 of 6. No single step's measured barrier was found.", "A search with twice the effort and another seed led DFT to a highest saddle or a product over 0.1 eV lower in 8 of 28 repeated cases (by up to 1.19 eV), and to another sort of outcome in 3. On bare oxides alone, it found a lower one in 4 of 7. A finer k-mesh changed 14 cases' energies by 0.003 eV on average (0.4% of their mean size), and by at most 0.01.", "Molecules and crystals passed our check of the changes between like cases, against measured or tabulated enthalpies, which include the vibrations that these energies lack. r²SCAN+rVV10's mean errors, with their shares of the enthalpies' mean size, were 0.17 eV (5%) for 19 sublimations of halides, 0.10 eV (9%) for 13 gaseous dimers and adducts, 0.31 eV (33%) for 9 gas reactions that each exchange two to four F for Cl (half of it from InF₃ alone) and 0.33 eV (35%) for 4 reactions that form gaseous acetylacetonates. In the first two groups its values mostly lie above the enthalpies. On r²SCAN+rVV10's structures the four shares were 4, 8, 50 and 52% in HSE06-D3(BJ); 11, 10, 39 and 46% in rev-vdW-DF2; 43, 42, 41 and 53% in RPBE; 4, 5, 35 and 24% in ωB97M-V.", "Energies are electronic ones, extrapolated to no smearing, with no zero-point, thermal or entropy terms and no spin–orbit coupling. They hold for this slab and coverage, and the slab's size wasn't varied for this case."], "reacting_bonds": {"site_and_mechanism": "Al goes to a terminal Cl of the same Co atom", "bonds_to_form": ["C77–Co73", "Al76–Cl75"], "bonds_to_break": ["Al76–C77"], "bonds_free_to_break_or_stay": ["Cl75–Co73"]}, "outcome": "One saddle was found on the path. After that the atoms had to be dragged into the product's bonding, and fell out of it when they were let go, so the path's end is no minimum. The path's end lies 0.73 eV above the saddle, so the whole step needs more than its barrier. The step's largest rise is from intermediate 1 to the products apart.", "values": [{"quantity": "barrier, for a part of the step", "definition": "The energy of the saddle less that of the adsorbed complex. The path itself starts 0.13 eV above the latter, and no barrier between those two was calculated.", "eV": {"r²SCAN+rVV10": 0.22, "HSE06-D3(BJ)": 0.2, "rev-vdW-DF2": 0.23, "RPBE": -0.16}, "agreement": "The slab's 3 methods with dispersion span 0.03 eV, or 14% of r²SCAN+rVV10's value. RPBE, without dispersion, has the opposite sign to r²SCAN+rVV10.", "zero_point_term_to_add_eV": {"r²SCAN+rVV10": -0.02}}, {"quantity": "saddle's energy from the gas, for a part of the step", "definition": "The energy of the saddle less that of the reactants apart. It's negative where the saddle lies below the gas's level.", "eV": {"r²SCAN+rVV10": -0.97, "HSE06-D3(BJ)": -0.94, "rev-vdW-DF2": -0.68, "RPBE": 0.08}, "agreement": "The slab's 3 methods with dispersion agree on the sign, and span 0.29 eV, or 30% of r²SCAN+rVV10's value. RPBE, without dispersion, has the opposite sign to r²SCAN+rVV10.", "zero_point_term_to_add_eV": {"r²SCAN+rVV10": 0.07}}, {"quantity": "largest rise", "definition": "Each method's own largest rise from one state to a later one, between the reactants and the products, among the states that it calculated. In r²SCAN+rVV10 it's from intermediate 1 to the products apart.", "eV": {"r²SCAN+rVV10": 1.49, "HSE06-D3(BJ)": 1.63, "rev-vdW-DF2": 1.19, "RPBE": 0.6}, "agreement": "The slab's 3 methods with dispersion span 0.44 eV, or 30% of r²SCAN+rVV10's value.", "zero_point_term_to_add_eV": {"r²SCAN+rVV10": -0.07}}, {"quantity": "adsorption energy", "definition": "The energy of intermediate 1 less that of the reactants apart. It's negative where the gas binds. That state is a chemically bound adduct, with Al76–Cl75 formed. Only places near the reacting sites were searched.", "eV": {"r²SCAN+rVV10": -1.53, "HSE06-D3(BJ)": -1.49, "rev-vdW-DF2": -1.25, "RPBE": -0.59}, "agreement": "The slab's 3 methods with dispersion agree on the sign, and span 0.28 eV, or 18% of r²SCAN+rVV10's value. RPBE, without dispersion, has the same sign as r²SCAN+rVV10.", "zero_point_term_to_add_eV": {"r²SCAN+rVV10": 0.08}}, {"quantity": "reaction energy", "definition": "The energy of the products apart less that of the reactants apart. It's negative where the step releases energy. The surface after was relaxed from this path's end, and may not be in its lowest form.", "eV": {"r²SCAN+rVV10": -0.04, "HSE06-D3(BJ)": 0.13, "rev-vdW-DF2": -0.06, "RPBE": 0.0}, "agreement": "The slab's 3 methods with dispersion disagree on the sign, and span 0.19 eV.", "zero_point_term_to_add_eV": {"r²SCAN+rVV10": 0.02}}, {"quantity": "reaction energy once the surface has settled", "definition": "The same equation's energy, with the surface after in the lowest form that a separate search found for the ligand on that atom. It was relaxed by DFT, at a cutoff of 570 eV throughout, and no path to it was calculated. This record's doubts don't cover that form. It counts from the lower form of the starting surface, and not from the path's own. In that form the metal atom has moved by 2.9 Å, and the value includes that. In r²SCAN+rVV10 another spin of the surface lies within 0.3 eV, which the other methods didn't calculate and may prefer. Any moves count from a rebuilt surface, 0.15 eV below the prepared one in r²SCAN+rVV10, in which the Co atom has moved 2.9 Å and has 4 Cl as neighbours.", "eV": {"r²SCAN+rVV10": 0.01, "rev-vdW-DF2": 0.07, "RPBE": -0.13}, "agreement": "The slab's 2 methods with dispersion agree on the sign, and span 0.06 eV."}], "notes": ["Where two minima follow each other on the path, the saddle between them wasn't located. They can differ in conformation or in bonding.", "The potential also found a route to the products apart with no saddle, whose top it puts at -0.6 eV, so the gas may be able to leave without crossing this one.", "The bond Al76–Cl75 is already made at the path's start, so the reagent is chemically bound there, and any barrier to that bond's forming is unknown.", "No rate is given, since the barrier or the vibrations that were calculated don't support one.", "HSE06-D3(BJ)'s values are less sure, since the program warned of the surface before the step, the saddle, intermediate 1, the adsorbed complex and the surface after the step (dispersion reference change)."], "states": {"about": "All of these are r²SCAN+rVV10's, unless a key names another method. An atom's number is its place in the cell, and a bonded neighbour is any atom within about 1.3 times the sum of the covalent radii, which at a saddle can be a mere contact. Energies count from the surface before the step, with any arriving gas far away. An imaginary wavenumber is from DFT's curvature along a direction that the optimiser's model gave, so its size is a lower limit. Stiff vibrations are the harmonic ones above 1300 cm⁻¹, of the atoms around the reacting bonds alone. Atoms' moments are Hirshfeld's. A slab's gap and edges are those of the whole thin slab at its k-points, surface states and underside included, so they aren't the material's own. Where a molecule has no bound empty level, its LUMO is a state of its box. The dipole is the whole cell's, and is positive where its positive end is on top.", "in_order": [{"state": "the surface before the step", "is": "a minimum", "lengths_Å": {"Cl75–Co73": 2.13}, "bonded_neighbours_Å": {"Co73": "Cl75 2.13, Cl74 2.26, Cl62 2.40, Cl63 2.40", "Cl75": "Co73 2.13"}, "bader_charges_e": {"Co73": 1.16, "Cl75": -0.6}, "moments_muB": {"cell": 75.0, "Co73": 2.59}, "gap_eV": {"r²SCAN+rVV10": 0.86, "HSE06-D3(BJ)": 3.41}, "band_edges_from_the_vacuum_eV": {"r²SCAN+rVV10": {"highest_filled": -6.52, "lowest_empty": -5.66}, "HSE06-D3(BJ)": {"highest_filled": -7.76, "lowest_empty": -4.35}}, "dipole_e_Å": -0.44}, {"state": "the arriving gas", "is": "a molecule of AlC₃H₉", "lengths_Å": {"Al76–C77": 1.95}, "bonded_neighbours_Å": {"Al76": "C85 1.95, C77 1.95, C81 1.95", "C77": "H78 1.09, H80 1.09, H79 1.10, Al76 1.95"}, "bader_charges_e": {"Al76": 2.35, "C77": -0.75}, "homo_lumo_gap_eV": {"r²SCAN+rVV10": 5.77, "HSE06-D3(BJ)": 6.42}}, {"state": "the adsorbed complex", "is": "a minimum off the path, the lowest that was found with the gas whole (but for the path's own adduct), which may lie at another site", "energy_eV": -1.19, "lengths_Å": {"Al76–C77": 2.0, "Al76–Cl65": 2.29, "C85–Co19": 2.28}, "bonded_neighbours_Å": {"Co19": "C85 2.28, Cl64 2.40, Cl53 2.46, Cl49 2.48, Cl65 2.48, Cl51 2.50", "Cl65": "Al76 2.29, Co21 2.48, Co19 2.48", "Al76": "C81 1.94, C77 2.00, C85 2.04, Cl65 2.29", "C77": "H78 1.09, H79 1.10, H80 1.10, Al76 2.00", "C85": "H86 1.09, H88 1.10, H87 1.10, Al76 2.04, Co19 2.28"}, "bader_charges_e": {"Co19": 1.2, "Cl65": -0.74, "Al76": 2.4, "C77": -0.79, "C85": -0.76, "sum over the atoms from the gas": 0.27}, "moments_muB": {"cell": 75.0, "Co73": 2.59}, "gap_eV": {"r²SCAN+rVV10": 1.02, "HSE06-D3(BJ)": 3.59}, "dipole_e_Å": -0.07, "other_bonds_since_the_reactants": "Co19–C85 and Cl65–Al76 formed"}, {"state": "the path's start", "is": "a minimum", "energy_eV": -1.06, "lengths_Å": {"C77–Co73": 3.56, "Al76–Cl75": 2.44, "Al76–C77": 1.96, "Cl75–Co73": 2.21}}, {"state": "the saddle", "is": "a saddle", "energy_eV": -0.97, "lengths_Å": {"C77–Co73": 2.76, "Al76–Cl75": 2.39, "Al76–C77": 1.99, "Cl75–Co73": 2.21}, "angles_deg": {"Al76–C77–Co73": 87, "Cl75–Co73–C77": 83, "C77–Al76–Cl75": 98, "Co73–Cl75–Al76": 92}, "imaginary_wavenumber_per_cm": 109, "bonded_neighbours_Å": {"Co73": "Cl75 2.21, Cl74 2.23, Cl63 2.31", "Cl75": "Co73 2.21, Al76 2.39", "Al76": "C85 1.95, C77 1.99, C81 2.02, Cl75 2.39", "C77": "H79 1.09, H78 1.10, H80 1.10, Al76 1.99"}, "bader_charges_e": {"Co73": 1.18, "Cl75": -0.7, "Al76": 2.39, "C77": -0.73}, "moments_muB": {"cell": 75.0, "Co73": 2.6}, "gap_eV": {"r²SCAN+rVV10": 1.15, "HSE06-D3(BJ)": 2.91}, "dipole_e_Å": -0.1}, {"state": "intermediate 1", "is": "a minimum", "energy_eV": -1.53, "lengths_Å": {"C77–Co73": 2.09, "Al76–Cl75": 2.31, "Al76–C77": 2.15, "Cl75–Co73": 2.26}, "bonded_neighbours_Å": {"Co73": "C77 2.09, Cl74 2.24, Cl75 2.26, Cl63 2.32", "Cl75": "Co73 2.26, Al76 2.31", "Al76": "C85 1.95, C81 1.96, C77 2.15, Cl75 2.31", "C77": "H79 1.09, H78 1.10, H80 1.10, Co73 2.09, Al76 2.15"}, "bader_charges_e": {"Co73": 1.11, "Cl75": -0.73, "Al76": 2.39, "C77": -0.7}, "moments_muB": {"cell": 75.0, "Co73": 2.56}, "gap_eV": {"r²SCAN+rVV10": 1.47, "HSE06-D3(BJ)": 3.59}, "dipole_e_Å": 0.07, "other_bonds_since_the_reactants": "Cl62–Co73 parted"}, {"state": "the path's end", "is": "no minimum, but the point to which the atoms were dragged", "energy_eV": -0.24, "lengths_Å": {"C77–Co73": 1.95, "Al76–Cl75": 2.14, "Al76–C77": 5.53, "Cl75–Co73": 3.07}, "other_bonds_since_the_reactants": "Cl62–Co73 parted"}, {"state": "the surface after the step", "is": "a minimum", "lengths_Å": {"C77–Co73": 1.96}, "stiff_vibrations_per_cm": [1412, 1437, 2963, 3072, 3121], "bonded_neighbours_Å": {"Co73": "C77 1.96, Cl74 2.22, Cl63 2.30", "C77": "H80 1.09, H79 1.09, H78 1.10, Co73 1.96"}, "bader_charges_e": {"Co73": 1.0, "C77": -0.4}, "moments_muB": {"cell": 75.0, "Co73": 2.62}, "gap_eV": {"r²SCAN+rVV10": 1.38, "HSE06-D3(BJ)": 3.37}, "band_edges_from_the_vacuum_eV": {"r²SCAN+rVV10": {"highest_filled": -6.28, "lowest_empty": -4.9}, "HSE06-D3(BJ)": {"highest_filled": -7.05, "lowest_empty": -3.68}}, "dipole_e_Å": 0.19, "other_bonds_since_the_reactants": "Cl62–Co73 parted"}, {"state": "the leaving gas", "is": "a molecule of AlC₂H₆Cl", "lengths_Å": {"Al76–Cl75": 2.11}, "bonded_neighbours_Å": {"Cl75": "Al76 2.11", "Al76": "C81 1.94, C85 1.94, Cl75 2.11"}, "bader_charges_e": {"Cl75": -0.85, "Al76": 2.36}, "homo_lumo_gap_eV": {"r²SCAN+rVV10": 5.82, "HSE06-D3(BJ)": 6.49}}]}, "structures": {"about": "Positions in Å of the reacting groups and the atoms that hold them, with the vacuum along +z. The minima and saddles are r²SCAN+rVV10's. The slab is periodic in its plane, so two bonded atoms may be printed a cell apart.", "the path's start": "Cl62 10.18 0.46 14.01; Cl63 7.28 -1.43 13.83; Co73 8.38 -0.19 15.49; Cl74 9.55 -1.91 16.31; Cl75 7.33 1.39 16.61; Al76 5.28 0.48 17.58; C77 5.61 -1.44 17.34; H78 4.84 -2.03 17.85; H79 5.58 -1.75 16.29; H80 6.57 -1.76 17.75; C81 3.84 1.20 16.34; H82 4.07 2.26 16.19; H83 4.01 0.56 15.47; H84 2.85 1.05 16.77; C85 5.33 1.34 19.33; H86 5.36 2.43 19.27; H87 4.45 1.07 19.92; H88 6.20 1.03 19.91", "the saddle": "Cl62 10.21 0.42 14.07; Cl63 7.27 -1.43 13.83; Co73 8.07 -0.39 15.73; Cl74 9.54 -1.95 16.34; Cl75 7.39 1.53 16.57; Al76 5.42 0.52 17.48; C77 5.84 -1.37 17.02; H78 5.35 -1.96 17.81; H79 5.40 -1.70 16.08; H80 6.87 -1.74 17.07; C81 3.88 1.24 16.41; H82 4.08 2.29 16.18; H83 3.88 0.58 15.53; H84 2.92 1.15 16.93; C85 5.48 1.08 19.35; H86 5.42 2.17 19.46; H87 4.64 0.66 19.92; H88 6.39 0.76 19.85", "the surface after the step": "Cl62 10.34 0.47 13.99; Cl63 7.27 -1.48 14.00; Co73 7.73 -2.64 15.93; Cl74 9.82 -2.02 16.31; C77 6.68 -4.15 16.59; H78 7.17 -4.22 17.58; H79 5.63 -3.91 16.75; H80 6.77 -5.14 16.14"}, "run_times": ["search for a molecule's low forms with the learned potential OrbMol-v2, 2 runs (10 to 13 atoms): 18 to 21 s each on 8 vCPUs (AMD EPYC).", "search for the step's paths with the learned potential PET-MAD and D3(BJ) (88 atoms): 2,007 s on 16 vCPUs (AMD EPYC).", "r²SCAN+rVV10 relaxation, with the learned potential PET-MAD choosing the steps, 17 runs (75 to 88 atoms): 349 to 1,798 s each on 16 vCPUs (AMD EPYC, AMD EPYC 9755, Intel Xeon, Intel Xeon 6975P-C).", "r²SCAN+rVV10 single point, with a search for lower electronic states, 21 runs (75 to 88 atoms): 315 to 1,628 s each on 16 vCPUs (AMD EPYC, AMD EPYC 9755, Intel Xeon, Intel Xeon 6975P-C).", "r²SCAN+rVV10 relaxation of a molecule in the DFT code, with the learned potential PET-MAD choosing the steps, 3 runs (10 to 13 atoms): 28 to 59 s each on 8 vCPUs (AMD EPYC, AMD EPYC 9755).", "r²SCAN+rVV10 single point of a molecule in the DFT code, with a search for lower electronic states, 5 runs (10 to 13 atoms): 25 to 54 s each on 8 vCPUs (AMD EPYC, AMD EPYC 9755).", "r²SCAN+rVV10 search for saddles and their ends in the DFT code, with the learned potential PET-MAD choosing the steps (88 atoms): 11,817 s on 16 vCPUs (AMD EPYC).", "rev-vdW-DF2 single point of a molecule in the DFT code, with a search for lower electronic states, 4 runs (10 to 13 atoms): 31 to 37 s each on 8 vCPUs (AMD EPYC, AMD EPYC 9755).", "RPBE single point of a molecule in the DFT code, with a search for lower electronic states, 4 runs (10 to 13 atoms): 11 to 19 s each on 8 vCPUs (AMD EPYC, AMD EPYC 9755).", "HSE06-D3(BJ) single point of a molecule in the DFT code, with a search for lower electronic states, 4 runs (10 to 13 atoms): 23 to 41 s each on 8 vCPUs (AMD EPYC, AMD EPYC 9755).", "rev-vdW-DF2 single point, with a search for lower electronic states, 3 runs (75 to 78 atoms): 559 to 862 s each on 16 vCPUs (AMD EPYC 9755, Intel Xeon, Intel Xeon 6975P-C).", "RPBE single point, with a search for lower electronic states, 3 runs (75 to 78 atoms): 450 to 954 s each on 16 vCPUs (AMD EPYC 9755, Intel Xeon).", "HSE06-D3(BJ) single point, with a search for lower electronic states, 2 runs (75 atoms): 46 s each on one H100.", "rev-vdW-DF2 single points on 4 structures in the DFT code, with a search for lower electronic states (88 atoms): 1,671 s on 16 vCPUs (Intel Xeon 6975P-C).", "RPBE single points on 4 structures in the DFT code, with a search for lower electronic states (88 atoms): 1,039 s on 16 vCPUs (AMD EPYC 9755).", "HSE06-D3(BJ) single points on 4 structures in the DFT code, with a search for lower electronic states (88 atoms): 174 s on one H100.", "r²SCAN+rVV10 force constants by finite differences in the DFT code, 5 runs (75 to 88 atoms): 2,388 to 3,632 s each on 16 vCPUs (AMD EPYC 9755, Intel Xeon 6975P-C, Intel Xeon Platinum 8259CL).", "r²SCAN+rVV10 force constants by finite differences in the DFT code, 2 runs (10 to 13 atoms): 281 to 331 s each on 8 vCPUs (AMD EPYC, AMD EPYC 9755).", "search for bound states with the learned potential PET-MAD and D3(BJ) (88 atoms): 168 s on 16 vCPUs (AMD EPYC).", "search for low forms with the learned potential PET-MAD and D3(BJ), 4 runs (72 to 78 atoms): 427 to 1,174 s each on 16 vCPUs (AMD EPYC, Intel Xeon).", "search for low forms with the learned potential PET-MAD and D3(BJ) (75 atoms): 936 s on 32 vCPUs (AMD EPYC).", "ωB97M-V single point, with a search for lower electronic states (75 atoms): 149 s on one H100.", "anneals by molecular dynamics, and relaxations with a learned potential, and not DFT (78 atoms): 80 s on one shared H100.", "HSE06-D3(BJ) single point, with a search for lower electronic states (78 atoms): 2,699 s on 16 vCPUs (Intel Xeon).", "r²SCAN+rVV10 relaxation of a molecule in the DFT code, with the learned potential OrbMol-v2 choosing the steps, 2 runs (10 to 13 atoms): 19 to 20 s each on 16 vCPUs (AMD EPYC).", "a run of the DFT code that needed more memory, 2 runs (10 to 13 atoms): 31 to 33 s each on 8 vCPUs (AMD EPYC).", "ωB97M-V single point of a molecule in the DFT code, with a search for lower electronic states, 2 runs (10 to 13 atoms): 17 to 19 s each on one H200."]}